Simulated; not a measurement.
{"formula": "Y2AmF8", "space_group": "C2/m", "property": "band gap", "method": {"name": "HSE06, without phonons or spin–orbit coupling, but for the values that name the coupling", "program": "our DFT code", "known_error": "We have no test on such magnets, and in our tests on four magnetic dioxides of actinides HSE06 missed the measured gap by 0.3 eV on average."}, "notes": ["The least direct gap is taken within one spin.", "With americium this gap may depend on the code: in our one test, of its diiodide, VASP's was 0.4 eV narrower than our DFT code's.", "That is with the moments along c, and is only an estimate, since a magnet's band edges may be other states in the two methods.", "Coordinates of k are in the reciprocal axes of the conventional cell.", "The remaining notes are on the crystal's structure and ground state.", "Nearly all the compounds of Am from which the hull is built are copies of like elements' compounds, so a missing competing phase is likelier than usual.", "In our tests against measurement, r²SCAN bound trivalent americium too weakly, by about 0.8 eV for each Am atom, and tetravalent by 0.4. So it can make americium divalent where it really isn't.", "r²SCAN puts the filled 5f levels of americium too high and the empty ones too low, so the real gap may be much wider than r²SCAN's, as it was by 1.5 to 2 eV in our tests of three dioxides.", "r²SCAN can choose the wrong magnetic order, or give one to a crystal that really has none."], "caution": "The crystal's structure or ground state is in some doubt; see the notes after the results.", "values": {"band_gap_eV": 2.83, "gap_type": "indirect", "valence_top_at": "zone-boundary point k = (0.5, 0.5, −0.5)", "conduction_bottom_at": "Γ", "least_direct_gap_eV": 2.86, "least_direct_gap_at": "Γ", "band_gap_with_spin_orbit_eV": 2.13}, "structure": {"cell": {"a": 6.919, "b": 10.32, "c": 4.217, "beta": 101.33}, "sites": [["Y", "4g", 0, 0.3225, 0], ["Am", "2c", 0, 0, 0.5], ["F", "4h", 0, 0.2512, 0.5], ["F", "4i", 0.3831, 0, 0.7108], ["F", "8j", 0.1884, 0.1366, 0.0707]], "relaxed_in": "r²SCAN", "starting_structure": "a guess, made by putting other elements into another crystal's structure, with its cell estimated from like compounds, by learned potentials and a fit to DFT's volumes"}, "ground_state": {"method": "r²SCAN", "program": "our DFT code", "energy_above_hull_meV_per_atom": 13, "band_gap_eV": 1.24, "band_gap_with_spin_orbit_eV": 0.54, "magnetic_order": "ferromagnetic", "kind_of_order_is_decided_in_this_method": false}, "notes_on_the_results": {"notes": ["Both edges belong to the majority spin.", "The gap with spin–orbit coupling is HSE06's, less the 0.70 eV that the coupling takes from the gap in r²SCAN on this structure.", "The remaining notes are on the crystal's structure and ground state.", "The magnetic order is undecided, since the lowest states are too close to rank with confidence.", "The gap depends on the order: in r²SCAN and on the same k-points, another state, with opposed spins and no net moment, has a gap that is 0.12 eV wider."]}, "run_times": {"this_property": ["Our DFT code, HSE06 single point with band energies (11 atoms, 54 k-points, bands at 5 k-points, spin-polarised): 70 s on 16 vCPUs (AMD EPYC)."]}}